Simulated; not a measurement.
{"formula": "CrN", "space_group": "Fm-3m", "property": "the electronic and static permittivities, Born charges and optical vibrations at Γ", "method": {"name": "the dielectric response, starting from the crystal as relaxed in B3LYP", "program": "our DFT code", "as_run": ["Our DFT code calculated the response to a field and the vibrations at Γ by perturbation theory in B3LYP, for the relaxed crystal, in its magnetic order and averaged over that order's domains. The force constants come from a coarser k-mesh than usual, on which soft polar vibrations come out too soft."], "in_general": "Perturbation theory gives the electronic permittivity and, except in most magnets, the Born charges. Where it can't take the ground state's functional, another stands in. Harmonic vibrations give the ions' part. Against measurements, r²SCAN's electronic permittivity was typically 5% off (HSE06's 2%), at worst 31% high or 66% low, and the top frequency 3%. Across 120 crystals, r²SCAN's static permittivity was typically 4% off below 20, and 21% above. Our DFT code gives the electrons' response and force constants. A repeat uses VASP. Our own scripts take slopes where runs give only forces or Berry phases, impose symmetry and sum rules, find the modes, and apply Gonze and Lee's formulas."}, "notes": ["Our DFT code calculated the response to a field and the vibrations at Γ by perturbation theory in B3LYP, for the relaxed crystal, in its magnetic order and averaged over that order's domains. The force constants come from a coarser k-mesh than usual, on which soft polar vibrations come out too soft."], "caution": "Some of these results are doubtful; see the notes after them.", "values": {"electronic_permittivity": null, "static_permittivity": null, "refractive_index": null, "birefringence": null, "lowest_optical_vibration_at_Γ_in_cm⁻¹": null, "highest_vibration_at_Γ_without_the_longitudinal_shift_in_cm⁻¹": null, "highest_vibration_at_Γ_with_the_longitudinal_shift_in_cm⁻¹": null}, "structure": {"cell": {"a": 4.183}, "sites": [["Cr", "4a", 0, 0, 0], ["N", "4b", 0.5, 0.5, 0.5]], "relaxed_in": "B3LYP", "starting_structure": "a measured one from the Crystallography Open Database"}, "notes_on_the_results": {"notes": ["This tool's values are printed only as calculated, and are too unsure to count as results. The response to a field didn't converge with the k-points of our usual mesh, nor with those of a finer one.", "Electronic permittivity ε∞, with the ions held: 12.63. Well below the gap and above the vibrations, the mean gives a refractive index of 3.554.", "Born charges in e, as means over directions: Cr +4.06, N −4.06.", "Static permittivity, with the ions free and the cell held: 42.6. The ions' part comes from the vibration at 365 cm⁻¹, whose kinetic energy is 79% N and 21% Cr.", "Optical vibrations at Γ, without the longitudinal shift, in cm⁻¹: 365* (×3). Those marked * are infrared-active. With the field that a long polar wave brings, the highest frequency in any direction is 671 cm⁻¹."], "on_the_method": {"caveats": ["This tool's values are printed only as calculated, and are too unsure to count as results."]}}, "run_times": {"this_calculation": ["Our DFT code, B3LYP DFPT Γ-point phonons with their ground state (8 atoms, 64 k-points, spin-polarised): 5.0 min on 16 vCPUs (Intel Xeon).", "Our DFT code, B3LYP single point (8 atoms, 108 k-points, spin-polarised): 43 s on 16 vCPUs (AMD EPYC).", "Our DFT code, B3LYP DFPT permittivity and Born charges with their ground state (8 atoms, 108 k-points, spin-polarised): 3.9 min on 16 vCPUs (AMD EPYC).", "Our DFT code, B3LYP DFPT permittivity and Born charges with their ground state (8 atoms, 432 k-points, spin-polarised): 9.9 min on 32 vCPUs (AMD EPYC).", "Together these used 7.8 vCPU-hours."]}}